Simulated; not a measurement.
{"step": "CH2C(O)CHC(C)O* → CH2C(O)CHCO* + C*", "face": "Co(0001)", "about": "Part of a network of reactions for the thermal atomic layer deposition of Co on itself. The slab was cut from the crystal at rev-vdW-DF2's lattice (a = 2.478, c = 4.003 Å), and is 6.0 Å thick, with its lowest 50% of atoms held. It's a magnet in rev-vdW-DF2, with up to 1.7 μB on an atom, and the learned potentials that proposed its structures take no spin. In rev-vdW-DF2's tests of this slab with Cl, CO and an adatom, a finer k-mesh than the energies' moved an energy of adsorption by up to 0.02 eV (1.2%), a wider cell (where the site was the same) by 0.01 eV (0.7%), and more held layers by 0.02 eV (0.9%), where the percentages are of those energies' mean size. r²SCAN+rVV10 makes the clean slab a stronger magnet than rev-vdW-DF2 does (1.80 μB an atom against 1.67), and can stand apart on it: counted from CH₄ and H₂, it puts a C atom 0.67 eV higher, against at most 0.13 on the pure metals without spin.", "method": "Plane-wave PAW DFT in our DFT code. rev-vdW-DF2 made the structures and vibrations, from starts that learned potentials proposed, and r²SCAN+rVV10, optB88-vdW and RPBE are single points on those structures. optB88-vdW is close kin to rev-vdW-DF2, so their agreement shows little, and RPBE has no dispersion, so it binds large fragments too weakly. A star marks what is adsorbed. Each fragment is alone in its cell on a clean face, where a film that grows is crowded and rough. Energies are electronic, with no zero-point energy unless they say so. The slab is Co64, with its lowest 32 atoms held, in a cell of 0.85 nm² by 22.5 Å, with a dipole correction. Its k-mesh is 2×2 shifted for structures and 3×3 shifted for energies, which are extrapolated from a Gaussian smearing of 0.2 eV. Each energy had a search for lower electronic states. rev-vdW-DF2's also tested for a magnet, and the other methods have spin only where it found one. Wavenumbers are with the slab held still, so by the reduced mass the stretch of a bond to one of its atoms is too low, by up to about half where that atom is much the lighter. Reactants and products are each at their lowest found, and apart, from runs that aren't among those timed here. Atoms count as bonded within 1.22 times the sum of their covalent radii plus 0.1 Å, and hollows of different stacking aren't told apart.", "search": "The learned potential PET-MAD began 18 scans and 40 guesses with the bonds half made, and refined the lowest, which it also tried at 24 other places. Another learned potential climbed from 32 copies of the lowest tops. DFT tried 3 of the lowest paths, and a lower one may exist. Moves between sites and conformers are taken to be faster than the step. One calculator jumped between all these structures, which is the likely cause of any warning on its trajectory's energy.", "known_errors": ["Against 15 barriers of small molecules on Ru, Rh, Ir and NiAl, derived from measurements (three are those of functionals that match molecular beams, one of them RPBE), the mean absolute error was 0.41 eV (46% of the mean size) in rev-vdW-DF2, 0.50 (55%) in r²SCAN+rVV10, 0.35 (39%) in optB88-vdW and 0.16 (18%) in RPBE. On average rev-vdW-DF2 put the 7 from the gas 0.56 eV (77%) too low, the 5 splittings on the surface 0.29 eV (31%) too low and the 3 recombinations 0.28 eV (22%) too high. In rev-vdW-DF2, 29 differences between them of over 0.2 eV (0.87 on average) were 58% off, and 86% had the right sign. So rev-vdW-DF2 missed our pass mark (0.2 eV and 25%, with differences under 50% off and 85% right in sign). RPBE met it. Trends between faces are barely tested. No measured case had a halogen, a precursor or a large ligand, or was on Mo or a silicide.", "A random 162 steps were searched again on PET-MAD alone, about three times as hard and from another seed. In rev-vdW-DF2 its top was over 0.1 eV lower (about 14% of a typical barrier) in 24, and that much higher in 11. Only 10 of the lower ones were converged saddles that lead to the products, and those were at most 0.5 eV lower.", "As a test of the program alone, VASP made r²SCAN+rVV10 single points on the same structures for 1099 steps of smaller fragments without spin. Its barriers differed from our DFT code's by a mean 0.004 eV (0.6% of their mean size), and by at most 0.03."], "outcome": "The top is a saddle that was converged on DFT's forces, with a negative curvature along its mode. DFT relaxations from its two sides gave the structures before and after it. Those could stop at 0.05 eV/Å, so either may be a shelf and no true minimum.", "top_above_the_reactants_eV": {"rev-vdW-DF2": 0.93, "r²SCAN+rVV10": 1.36, "optB88-vdW": 0.93, "RPBE": 0.91, "range": "0.45 eV, 44% of their mean size (0.43 eV without RPBE)"}, "reaction_energy_eV": {"rev-vdW-DF2": 0.25, "r²SCAN+rVV10": 0.81, "optB88-vdW": 0.25, "RPBE": 0.27, "range": "0.56 eV, 142% of their mean size (0.56 eV without RPBE)", "signs": "agree"}, "rates": {"about": "By transition-state theory, at kT/h over the highest in free energy of the top and the two sides, with no tunnelling, diffusion or count of equivalent paths. Where two fragments meet, a constant is per site, and is to be multiplied by both coverages. The adsorbate's atoms vibrate harmonically on a rigid slab, with imaginary modes and those under 50 cm⁻¹ raised to that, which understates the entropy of what is loosely bound.", "°C": [200, 300, 400], "forward": {"rev-vdW-DF2_zero_point_change_to_the_top_eV": -0.07, "rev-vdW-DF2_prefactor_over_the_top_at_300_°C_per_s": "2.4e+13", "log10_rate_constant_per_s": {"rev-vdW-DF2": [4.1, 5.8, 7.0], "r²SCAN+rVV10": [-0.5, 2.0, 3.7], "optB88-vdW": [4.1, 5.8, 7.0], "RPBE": [4.3, 6.0, 7.2], "range": [4.8, 4.0, 3.5], "range_without_RPBE": [4.6, 3.8, 3.3]}}, "backward": {"rev-vdW-DF2_zero_point_change_to_the_top_eV": -0.01, "rev-vdW-DF2_prefactor_over_the_top_at_300_°C_per_s": "6.8e+12", "log10_rate_constant_per_s": {"rev-vdW-DF2": [5.6, 6.9, 7.8], "r²SCAN+rVV10": [7.1, 8.1, 8.8], "optB88-vdW": [5.7, 6.9, 7.8], "RPBE": [6.1, 7.3, 8.1], "range": [1.5, 1.2, 1.0], "range_without_RPBE": [1.5, 1.2, 1.0]}}}, "in_rev-vdW-DF2": {"apart": {"CH2C(O)CHC(C)O*": "C to 3 Co; C to 1 Co (×3); O to 1 Co; C to 2 Co; O to 2 Co", "CH2C(O)CHCO*": "C to 1 Co (×3); O to 2 Co; C to 3 Co; O to 1 Co", "C*": "C to 3 Co"}, "along_the_path": {"before": {"eV_against_the_top_on_the_structures_mesh": -0.95, "parting_C1–C2_Å": 1.47, "bonded": "C to 3 Co; C to 1 Co (×3); O to 1 Co; C to 2 Co; O to 2 Co"}, "top": {"eV_against_the_top_on_the_structures_mesh": 0.0, "parting_C1–C2_Å": 2.03, "bonded": "C to 3 Co; C to 1 Co (×2); O to 1 Co; C to 2 Co (×2); O to 2 Co"}, "after": {"eV_against_the_top_on_the_structures_mesh": -0.49, "parting_C1–C2_Å": 2.83, "bonded": "C to 3 Co (×2); O to 1 Co; C to 1 Co (×3); O to 2 Co"}}, "at_the_top": {"bonds_to_the_slab_Å": {"C1–Co(s)": [1.78, 1.79, 1.86], "C2–Co(s)": [1.87], "O3–Co(s)": [2.19], "C4–Co(s)": [2.3, 2.37], "C6–Co(s)": [1.99], "C7–Co(s)": [2.16, 2.27], "O10–Co(s)": [2.04, 2.08]}, "own_bonds_Å": {"C2–O3": 1.24, "C2–C4": 1.45, "C4–C6": 1.44, "C6–C7": 1.45, "C6–O10": 1.35}, "bader_charge_e": -1.62, "bader_charges_e": {"C1": -0.6, "C2": 0.75, "O3": -1.07, "C4": -0.1, "C6": 0.51, "C7": -0.24, "O10": -1.06}, "work_function_eV": {"clean": 5.21, "with_it": 4.89}, "d_band_centre_of_the_bonded_atoms_when_clean_eV": -1.39, "moment_of_the_cell_μB": {"clean": 106.89, "with_it": 103.2}, "largest_move_of_a_slab_atom_Å": 0.16, "wavenumbers_cm-1": "355i 123 146 160 236 270 283 296 321 400 448 521 539 579 597 666 690 764 843 915 933 988 1152 1256 1315 1375 1557 2867 3022 3062", "structure_Å": "C1 0.00 0.00 1.06; C2 -1.28 -1.41 1.77; O3 -0.71 -2.43 2.16; C4 -2.52 -0.69 2.03; H5 -2.45 0.31 2.46; C6 -3.81 -1.33 1.92; C7 -5.01 -0.51 1.89; H8 -4.95 0.45 2.41; H9 -5.94 -1.06 2.12; O10 -3.87 -2.65 1.66; Co(s) -1.38 -0.72 0.04; Co(s) 1.21 -0.75 0.00; Co(s) -0.11 1.47 0.05; Co(s) -0.11 -2.91 0.11; Co(s) -3.84 -0.58 0.07; Co(s) -6.29 -0.71 0.03; Co(s) -2.63 -2.94 0.01; Co(s) -5.09 -2.93 0.05"}}, "doubts": ["Some of these results are doubtful; see the notes after them."], "notes_on_the_results": {"doubts": ["CH2C(O)CHC(C)O* changes the cell's moment by -2.6 μB in rev-vdW-DF2, but by -0.3 in r²SCAN+rVV10, so their magnetic states may differ.", "The top changes the cell's moment by -3.7 μB in rev-vdW-DF2, but by -1.4 in r²SCAN+rVV10, so their magnetic states may differ."]}, "run_times": ["a search for a fragment's poses with the learned potential PET-MAD (74 atoms): 783 s on 16 vCPUs (Intel Xeon).", "a search for a step's saddles with the learned potential PET-MAD (74 atoms): 762 s on 16 vCPUs (AMD EPYC).", "rev-vdW-DF2 search for a saddle and its ends in our DFT code, with the learned potential PET-MAD choosing the steps (74 atoms): 2,031 s on 16 vCPUs (Intel Xeon).", "rev-vdW-DF2 relaxation of a slab in our DFT code (64 atoms): 82 s on 16 vCPUs (Intel Xeon).", "rev-vdW-DF2 single point on a slab in our DFT code, with a search for lower electronic states, 3 runs (64 to 74 atoms): 138 to 294 s each on 16 vCPUs (AMD EPYC, Intel Xeon).", "r²SCAN+rVV10 single point on a slab in our DFT code, with a search for lower electronic states, 2 runs (64 to 74 atoms): 241 to 978 s each on 16 vCPUs (AMD EPYC, Intel Xeon).", "optB88-vdW single point on a slab in our DFT code, with a search for lower electronic states, 2 runs (64 to 74 atoms): 277 to 415 s each on 16 vCPUs (Intel Xeon).", "RPBE single point on a slab in our DFT code, with a search for lower electronic states, 2 runs (64 to 74 atoms): 124 to 182 s each on 16 vCPUs (AMD EPYC, Intel Xeon).", "searches for saddles and their ends with a learned potential, and not DFT (74 atoms): 18 s on one shared H100.", "rev-vdW-DF2 force constants of an adsorbate by finite differences in our DFT code, 2 runs (74 atoms): 691 to 1,126 s each on 16 vCPUs (AMD EPYC, Intel Xeon)."]}